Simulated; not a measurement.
{"formula": "C9H8N2", "space_group": "Pc", "property": "Bader charges", "method": {"name": "r²SCAN+rVV10, with Bader's analysis of the density", "program": "our DFT code", "known_error": "In our tests on over 100 crystals, our DFT code's and VASP's mean charges of an element differed by 0.01 e in the median, and by about 0.3 e at most, in perchlorates, where our DFT code's match a calculation with all the electrons."}, "notes": ["Sites are numbered by element in the order of the structure's list, and are given only where an element's atoms differ by 0.05 e or more.", "A Bader charge is not an oxidation state: in a salt it's usually smaller, and in an alloy it also counts how the atoms share the space.", "Our own script averages the atoms' charges, and gives any maximum of the density on a bond between two like atoms of a non-metal or metalloid to those atoms.", "The remaining notes are on the crystal's structure and ground state.", "In a crystal of molecules, the gap in r²SCAN+rVV10 was typically 35 to 45% narrower than by G₀W₀ in our tests."], "values": {"mean_charges_e": {"C": 0.18, "H": 0.13, "N": -1.33}, "charges_of_unlike_sites_e": {"C1": 1.08, "C2": 0.43, "C3": -0.06, "C4": -0.01, "C5": -0.05, "C6": -0.05, "C7": -0.05, "C8": -0.06, "C9": 0.39, "C10": 1.1, "C11": 0.44, "C12": -0.05, "C13": -0.01, "C14": -0.05, "C15": -0.05, "C16": -0.05, "C17": -0.05, "C18": 0.38, "H1": 0.12, "H2": 0.05, "H3": 0.06, "H4": 0.54, "H5": 0.06, "H6": 0.1, "H7": 0.05, "H8": 0.04, "H9": 0.1, "H10": 0.06, "H11": 0.05, "H12": 0.06, "H13": 0.55, "H14": 0.1, "H15": 0.05, "H16": 0.06, "N1": -1.29, "N2": -1.37, "N3": -1.29, "N4": -1.38}, "mean_basin_volumes_Å3": {"C": 10.9, "H": 6.1, "N": 14.6}}, "structure": {"cell": {"a": 9.399, "b": 12.28, "c": 6.699, "beta": 101.08}, "sites": [["C", "2a", 0, 0.0163, 0], ["C", "2a", 0.0543, 0.1761, 0.9044], ["C", "2a", 0.0958, 0.3469, 0.7247], ["C", "2a", 0.1466, 0.2666, 0.8695], ["C", "2a", 0.1861, 0.4304, 0.6858], ["C", "2a", 0.2897, 0.2736, 0.9768], ["C", "2a", 0.3293, 0.4351, 0.7899], ["C", "2a", 0.3804, 0.3565, 0.9357], ["C", "2a", 0.408, 0.1169, 0.4661], ["C", "2a", 0.5017, 0.0446, 0.9464], ["C", "2a", 0.5473, 0.1267, 0.4301], ["C", "2a", 0.5898, 0.3263, 0.4664], ["C", "2a", 0.628, 0.2244, 0.3989], ["C", "2a", 0.6679, 0.4188, 0.4358], ["C", "2a", 0.7461, 0.2183, 0.2992], ["C", "2a", 0.7858, 0.4118, 0.3384], ["C", "2a", 0.8241, 0.3111, 0.2693], ["C", "2a", 0.9055, 0.1654, 0.8521], ["H", "2a", 0.0059, 0.0653, 0.5612], ["H", "2a", -0.0143, 0.3422, 0.6391], ["H", "2a", 0.1458, 0.4916, 0.5721], ["H", "2a", 0.2839, 0.0278, 0.9953], ["H", "2a", 0.3287, 0.2138, 0.0937], ["H", "2a", 0.3273, 0.1769, 0.4825], ["H", "2a", 0.3994, 0.5001, 0.7579], ["H", "2a", 0.4912, 0.3596, 0.02], ["H", "2a", 0.5108, 0.1322, 0.9472], ["H", "2a", 0.4994, 0.333, 0.5449], ["H", "2a", 0.6379, 0.4968, 0.4907], ["H", "2a", 0.7756, 0.1402, 0.2436], ["H", "2a", 0.7701, 0.0288, 0.905], ["H", "2a", 0.8221, 0.2205, 0.7796], ["H", "2a", 0.8474, 0.4841, 0.3171], ["H", "2a", 0.9155, 0.3043, 0.1929], ["N", "2a", 0.1116, 0.0814, 0.9979], ["N", "2a", 0.3815, 0.0079, 0.4752], ["N", "2a", 0.604, 0.0238, 0.418], ["N", "2a", 0.8737, 0.0638, 0.914]], "relaxed_in": "r²SCAN+rVV10", "starting_structure": "a measured one from the Crystallography Open Database"}, "ground_state": {"method": "r²SCAN+rVV10", "program": "our DFT code", "energy_above_hull_meV_per_atom": 171, "magnetic_order": "none"}, "notes_on_the_results": {"notes": ["The basins leave out 7% of the cell, where the density is under 0.001 electrons per bohr³.", "The remaining notes are on the crystal's structure and ground state.", "Its volume ends 6% smaller than in the measured structure from which it began. The calculation leaves out thermal and zero-point expansion."]}, "run_times": {"this_property": ["Our DFT code, r²SCAN+rVV10 single point with Bader charges (76 atoms, 48 k-points): 47 s on 16 vCPUs (Intel Xeon)."]}}